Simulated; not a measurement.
{"material": "amorphous SiO₂/largely crystalline HfO₂ with an oxide layer of 75% Sn and 25% W", "family": "dipole layers between amorphous silica and largely crystalline hafnia", "design": {"dopant": "Sn", "codopant": "W", "share": 25}, "added_cations_1e14_per_cm2": {"Sn": 5.44, "W": 1.81}, "method": "Learned potentials made this structure. NEP89 quenched the two films, and PET-MAD relaxed them, and then, with every mass set to 25 u, melted the middle of the stack at 5000 K, held it at 3200 K for 4.5 ps, cooled it to 1400 K in 9 ps and then to 100 K, and relaxed it. r²SCAN at 500 eV (PAW, Γ point, dipole correction) then relaxed it for up to 12 steps, towards 0.12 eV/Å. Atoms tagged 0 stayed where the potentials put them, and those tagged 2 moved as one body. The undoped stacks' and crystalline oxides' values were calculated beforehand in the DFT code, with the same PAW files. A threshold shift is the vacuum step of a blank, which is the same stack with a layer of HfO₂, less this stack's.", "check_against_measurements": "This method missed its check: for six elements, differences between mean shifts were 0.32 V off, where 0.25 was allowed and predicting no change gives 0.44. That supports a large change's direction, and not its size. The other quantities are unchecked. No measured shift was compared for Sn. No measured shift was compared for W.", "limits": "There is no silicon channel, gate metal or fixed charge, and the layer was put at the interface by hand. The potentials have no explicit long-range electrostatics. PET-MAD's energies favour large dipoles more than r²SCAN's do, so it probably exaggerates differences between layers. The slab's free faces can set its gap. The melt's height is fixed by an assumed volume for each oxide, which the added thickness mostly repeats.", "note": "This is one small glass. Its step scatters from glass to glass by 0.6 to 1.2 V, depending on the layer, so only the mean of many is a prediction. A state's shares are as the DFT code divides it among the atoms, and another division would give other shares.", "zero_of_the_shifts": "The blank only adds HfO₂ to HfO₂, which should shift nothing, yet its vacuum step lies 0.26 ± 0.05 V from that of the stack with no layer, for an unknown cause. So the zero of these shifts is unsure by about that much, and those from the blank were mostly more negative than the measured ones. This layer's mean shift is negative from the blank and positive from the stack with no layer, so the calculation doesn't show which way it moves a threshold.", "threshold_shift_of_all_cells_V": {"mean": -0.111, "standard_error": 0.076, "cells": 116, "mean_from_the_stack_with_no_layer": 0.153}, "r2SCAN": {"vacuum_step_hafnia_less_silica_eV": -0.285, "slab_gap_eV": 1.293, "highest_filled_state_shares": {"O": 0.94, "Si": 0.0, "Hf": 0.05, "Sn": 0.0, "W": 0.0}, "lowest_empty_state_shares": {"O": 0.51, "Si": 0.02, "Hf": 0.0, "Sn": 0.43, "W": 0.03}, "threshold_shift_V": -1.355, "largest_force_left_eV_per_angstrom": 0.063, "dopants": {"Sn": {"effective_coordination_number": 4.74, "oxygen_bond_angstrom": 2.026, "share_of_its_oxygens_on_Si": 0.36, "share_of_its_oxygens_on_Hf": 0.32}, "W": {"effective_coordination_number": 4.33, "oxygen_bond_angstrom": 1.814, "share_of_its_oxygens_on_Si": 0.0, "share_of_its_oxygens_on_Hf": 0.56}}, "Si_O_Si_bridges": 44, "oxygens_on_one_Si": 8, "O_O_bonds": 0}, "HSE06_on_that_structure": {"vacuum_step_hafnia_less_silica_eV": -0.318, "slab_gap_eV": 2.283}, "structure_from_the_learned_potentials": {"cell_angstrom": [10.5, 10.5, 30.0], "elements": "O O Si O Si O Si O O O O Si O Si O O Si O O O O O O Si O O O O Si O O O Si Si Si O O Si O O Si O Si O O Si Si O O Si O Si Si O Si Si O O O O O O O O O O O Si O O Si Si O O Hf Hf O O O Hf Hf O O O O Hf Hf O Hf O Hf Hf O O O O O O O Hf Hf O O O O O O O O O Hf Hf O O O Hf Hf O O Hf O Hf O O O O Hf O Hf Hf O Hf Hf O O O O O Hf O Hf O O O O O O O O O Sn O O O W O Sn Sn O Sn W Sn O O O O Sn O O O", "tags": "00001100111011010101000000110000100001011011001110101111010001100100101011122122111212212221211121221111211112211212122221222111222112221212122111111111111111111111111111", "positions_angstrom": [[2.664, 7.051, 7.629], [5.564, 3.476, 8.1], [6.219, 0.589, 7.13], [2.446, 10.055, 9.04], [2.673, 2.642, 11.078], [7.52, 9.885, 10.218], [6.163, 3.412, 6.6], [1.375, 8.033, 5.596], [3.204, 7.868, 12.422], [3.579, 4.469, 15.573], [7.934, 4.526, 10.733], [8.824, 4.387, 7.418], [0.589, 2.005, 14.774], [4.73, 0.516, 11.438], [7.292, 1.156, 8.242], [0.879, 4.844, 14.147], [5.41, 6.345, 6.106], [4.103, 7.09, 9.991], [6.736, 7.254, 5.797], [9.917, 9.164, 9.96], [0.376, 8.959, 7.848], [8.032, 5.595, 8.098], [9.531, 3.603, 8.658], [0.558, 3.048, 8.68], [3.46, 4.846, 8.678], [6.916, 9.828, 6.396], [5.278, 0.69, 12.966], [5.828, 1.282, 10.477], [0.179, 8.973, 6.249], [4.008, 6.889, 5.412], [3.392, 2.081, 8.7], [5.607, 4.732, 5.782], [0.893, 4.241, 12.591], [7.649, 8.38, 6.588], [3.836, 6.4, 8.556], [9.908, 4.815, 6.277], [5.872, 1.86, 6.133], [8.372, 8.618, 9.652], [5.21, 6.528, 7.705], [1.475, 7.802, 10.204], [8.501, 3.179, 11.524], [7.77, 8.082, 8.198], [3.098, 8.542, 13.902], [10.054, 6.02, 9.945], [9.162, 8.438, 5.95], [3.307, 0.58, 8.078], [8.435, 5.787, 9.787], [7.654, 2.522, 12.769], [9.955, 3.633, 12.117], [0.934, 4.253, 6.172], [2.093, 3.142, 12.519], [4.21, 3.451, 8.964], [7.293, 0.956, 9.845], [4.701, 9.465, 10.995], [1.009, 9.082, 9.302], [4.432, 7.902, 11.344], [0.987, 2.714, 5.55], [4.016, 3.462, 10.607], [1.383, 4.032, 7.701], [1.86, 5.415, 5.538], [4.829, 0.07, 7.826], [1.325, 2.855, 10.107], [8.453, 1.909, 10.472], [2.594, 0.757, 6.623], [7.766, 3.491, 6.618], [4.576, 4.701, 18.323], [0.278, 0.039, 5.743], [2.464, 6.873, 6.009], [9.433, 6.912, 15.704], [0.528, 1.597, 7.932], [0.57, 6.704, 11.043], [1.073, 1.298, 6.402], [1.238, 3.993, 17.369], [7.402, 9.267, 13.91], [8.523, 5.37, 20.353], [2.436, 8.741, 24.167], [0.966, 8.744, 22.774], [2.583, 0.779, 19.09], [8.937, 8.752, 22.566], [2.438, 1.739, 24.166], [8.613, 8.754, 20.546], [10.213, 10.484, 20.934], [4.667, 6.935, 20.936], [1.291, 10.492, 24.588], [10.372, 1.844, 19.116], [2.438, 5.237, 24.164], [10.354, 3.49, 23.051], [1.824, 8.883, 20.049], [7.691, 5.243, 24.151], [3.736, 6.99, 24.537], [5.1, 6.992, 23.061], [3.881, 1.813, 20.427], [3.734, 10.49, 24.542], [7.607, 3.301, 20.425], [7.268, 5.196, 18.817], [3.083, 6.978, 18.963], [8.937, 1.742, 22.569], [7.71, 1.849, 18.115], [0.969, 5.24, 22.768], [5.098, 10.491, 23.064], [0.909, 7.045, 19.397], [7.718, 0.026, 20.274], [4.628, 10.437, 20.932], [8.059, 9.53, 17.05], [3.683, 8.745, 22.581], [1.737, 5.441, 20.256], [7.565, 7.144, 20.55], [5.0, 3.577, 20.78], [1.15, 7.54, 17.379], [6.213, 8.743, 22.768], [5.102, 3.49, 23.061], [3.713, 5.238, 20.193], [10.077, 3.545, 20.971], [6.215, 1.74, 22.774], [5.72, 0.443, 16.482], [10.356, 6.992, 23.05], [3.817, 8.664, 20.306], [8.988, 6.995, 24.519], [6.545, 10.489, 24.586], [7.69, 8.743, 24.153], [8.941, 5.244, 22.566], [3.166, 7.887, 17.132], [1.29, 3.492, 24.588], [8.986, 10.494, 24.53], [3.687, 1.738, 22.58], [0.063, 9.147, 14.921], [0.732, 10.472, 19.162], [10.033, 5.454, 19.002], [7.692, 1.74, 24.157], [10.352, 10.494, 23.054], [3.735, 3.487, 24.537], [3.868, 0.602, 17.489], [8.807, 1.705, 20.467], [6.215, 5.243, 22.767], [6.546, 3.495, 24.582], [1.293, 6.989, 24.582], [10.125, 7.136, 20.985], [8.985, 3.493, 24.522], [0.771, 3.775, 19.298], [3.687, 5.238, 22.581], [6.293, 3.541, 18.864], [0.969, 1.743, 22.772], [6.547, 6.993, 24.581], [0.243, 10.445, 17.159], [9.866, 8.671, 18.872], [10.395, 7.302, 12.41], [5.706, 7.265, 12.128], [2.416, 9.984, 13.782], [2.558, 3.233, 20.076], [4.539, 8.56, 14.683], [1.342, 0.243, 15.317], [4.961, 1.828, 18.718], [2.695, 9.718, 16.488], [2.275, 7.439, 14.846], [7.434, 0.673, 16.796], [4.267, 9.209, 18.355], [7.164, 0.716, 13.454], [6.16, 7.686, 13.985], [2.829, 1.721, 16.163], [1.746, 3.391, 15.62], [5.076, 5.083, 16.335], [0.339, 7.09, 14.33], [8.024, 1.268, 15.205], [6.22, 3.734, 16.679], [6.035, 5.875, 14.882], [7.948, 7.222, 10.412], [9.923, 8.566, 16.787], [1.418, 5.432, 11.599], [3.235, 1.131, 11.299], [4.823, 6.805, 16.873]]}, "structure_after_r2SCAN": {"cell_angstrom": [10.5, 10.5, 30.0], "elements": "O O Si O Si O Si O O O O Si O Si O O Si O O O O O O Si O O O O Si O O O Si Si Si O O Si O O Si O Si O O Si Si O O Si O Si Si O Si Si O O O O O O O O O O O Si O O Si Si O O Hf Hf O O O Hf Hf O O O O Hf Hf O Hf O Hf Hf O O O O O O O Hf Hf O O O O O O O O O Hf Hf O O O Hf Hf O O Hf O Hf O O O O Hf O Hf Hf O Hf Hf O O O O O Hf O Hf O O O O O O O O O Sn O O O W O Sn Sn O Sn W Sn O O O O Sn O O O", "tags": "00001100111011010101000000110000100001011011001110101111010001100100101011122122111212212221211121221111211112211212122221222111222112221212122111111111111111111111111111", "positions_angstrom": [[2.664, 7.051, 7.629], [5.564, 3.476, 8.1], [6.219, 0.589, 7.13], [2.446, 10.055, 9.04], [2.64, 2.718, 11.094], [7.492, 9.908, 10.218], [6.163, 3.412, 6.6], [1.375, 8.033, 5.596], [3.079, 7.982, 12.296], [3.242, 4.716, 15.34], [7.866, 4.58, 10.672], [8.824, 4.387, 7.418], [0.276, 2.228, 14.525], [4.662, 0.59, 11.398], [7.292, 1.156, 8.242], [0.66, 5.021, 14.006], [5.41, 6.345, 6.106], [4.099, 7.126, 9.966], [6.736, 7.254, 5.797], [9.904, 9.242, 9.944], [0.376, 8.959, 7.848], [8.032, 5.595, 8.098], [9.531, 3.603, 8.658], [0.558, 3.048, 8.68], [3.46, 4.846, 8.678], [6.916, 9.828, 6.396], [5.162, 0.813, 12.925], [5.796, 1.327, 10.448], [0.179, 8.973, 6.249], [4.008, 6.889, 5.412], [3.392, 2.081, 8.7], [5.607, 4.732, 5.782], [0.802, 4.345, 12.501], [7.649, 8.38, 6.588], [3.836, 6.4, 8.556], [9.908, 4.815, 6.277], [5.872, 1.86, 6.133], [8.363, 8.654, 9.655], [5.21, 6.528, 7.705], [1.454, 7.825, 10.133], [8.441, 3.243, 11.454], [7.77, 8.082, 8.198], [2.875, 8.744, 13.72], [10.02, 6.07, 9.848], [9.162, 8.438, 5.95], [3.307, 0.58, 8.078], [8.401, 5.839, 9.756], [7.56, 2.637, 12.692], [9.903, 3.701, 11.985], [0.934, 4.253, 6.172], [2.034, 3.268, 12.506], [4.21, 3.451, 8.964], [7.266, 0.972, 9.843], [4.639, 9.551, 10.931], [0.996, 9.129, 9.293], [4.368, 7.991, 11.3], [0.987, 2.714, 5.55], [4.004, 3.494, 10.606], [1.383, 4.032, 7.701], [1.86, 5.415, 5.538], [4.829, 0.07, 7.826], [1.316, 2.882, 10.1], [8.422, 1.934, 10.452], [2.594, 0.757, 6.623], [7.766, 3.491, 6.618], [4.102, 4.994, 18.084], [0.278, 0.039, 5.743], [2.464, 6.873, 6.009], [8.992, 7.224, 15.379], [0.528, 1.597, 7.932], [0.527, 6.75, 10.948], [1.073, 1.298, 6.402], [0.844, 4.275, 17.123], [7.235, 9.446, 13.892], [8.024, 5.696, 20.071], [1.874, 9.071, 23.886], [0.404, 9.074, 22.492], [2.099, 1.084, 18.818], [8.374, 9.082, 22.285], [1.876, 2.069, 23.885], [8.113, 9.059, 20.252], [9.697, 10.81, 20.638], [4.14, 7.253, 20.667], [0.728, 10.822, 24.306], [9.891, 2.156, 18.832], [1.875, 5.567, 23.883], [9.792, 3.82, 22.77], [1.314, 9.191, 19.744], [7.129, 5.573, 23.87], [3.173, 7.32, 24.256], [4.538, 7.322, 22.78], [3.345, 2.134, 20.174], [3.172, 10.82, 24.261], [7.094, 3.626, 20.234], [6.766, 5.479, 18.533], [2.561, 7.254, 18.715], [8.375, 2.072, 22.288], [7.276, 2.156, 18.009], [0.407, 5.57, 22.487], [4.536, 10.821, 22.782], [0.393, 7.347, 19.1], [7.22, 0.325, 19.954], [4.091, 10.758, 20.663], [7.612, 9.809, 16.866], [3.121, 9.075, 22.3], [1.193, 5.754, 20.012], [7.053, 7.467, 20.22], [4.469, 3.899, 20.525], [0.67, 7.807, 17.055], [5.65, 9.072, 22.486], [4.539, 3.82, 22.78], [3.164, 5.553, 19.971], [9.547, 3.877, 20.673], [5.652, 2.07, 22.493], [5.321, 0.758, 16.285], [9.794, 7.322, 22.768], [3.296, 8.983, 20.067], [8.425, 7.325, 24.238], [5.982, 10.819, 24.304], [7.127, 9.073, 23.872], [8.378, 5.573, 22.285], [2.737, 8.131, 16.905], [0.728, 3.822, 24.306], [8.424, 10.824, 24.248], [3.124, 2.068, 22.299], [-0.253, 9.383, 14.63], [0.242, 10.792, 18.877], [9.53, 5.766, 18.689], [7.13, 2.07, 23.876], [9.79, 10.824, 22.773], [3.172, 3.817, 24.256], [3.464, 0.848, 17.289], [8.3, 2.012, 20.177], [5.652, 5.573, 22.486], [5.983, 3.825, 24.301], [0.731, 7.319, 24.301], [9.6, 7.45, 20.686], [8.423, 3.823, 24.241], [0.256, 4.09, 19.031], [3.124, 5.567, 22.299], [5.803, 3.816, 18.698], [0.406, 2.072, 22.491], [5.984, 7.323, 24.299], [-0.177, 10.735, 16.853], [9.407, 8.973, 18.575], [10.292, 7.372, 12.259], [5.632, 7.413, 12.131], [2.13, 10.146, 13.528], [2.041, 3.563, 19.807], [4.302, 8.841, 14.508], [1.03, 0.469, 15.031], [4.494, 2.113, 18.511], [2.31, 9.973, 16.242], [2.019, 7.66, 14.671], [7.012, 0.974, 16.693], [3.827, 9.472, 18.128], [7.036, 0.871, 13.405], [5.957, 7.889, 14.002], [2.503, 1.959, 15.902], [1.422, 3.602, 15.434], [4.687, 5.309, 16.199], [0.078, 7.324, 14.198], [7.723, 1.57, 15.158], [5.77, 3.904, 16.511], [5.828, 6.093, 14.838], [7.934, 7.263, 10.417], [9.477, 8.886, 16.491], [1.378, 5.49, 11.494], [3.168, 1.198, 11.276], [4.373, 7.07, 16.633]]}, "run_times": ["melt and quench of 2 cells with the learned potential PET-MAD, 64 runs (170 atoms): 2,104 to 5,144 s each on 4 vCPUs (AMD EPYC, Intel Xeon).", "r²SCAN relaxation, 128 runs (170 atoms): 124 to 938 s each on 16 vCPUs (AMD EPYC, Intel Xeon).", "HSE06 single point, 3 runs (170 atoms): 432 to 1,078 s each on 16 vCPUs (AMD EPYC, Intel Xeon)."]}